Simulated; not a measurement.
{"formula": "SrCu2O4", "space_group": "I4_1/a", "property": "elastic stiffness", "method": {"name": "r²SCAN, from the stresses under strains of about 1% with the atoms relaxed, at 0 K", "program": "dft", "known_error": "In our tests of r²SCAN on semiconductors and insulators without moments, the bulk modulus was typically 6% from the measured one (167 crystals), and the shear modulus 4%, mostly too high (57)."}, "notes": ["The constants are the independent ones, in Voigt's notation, with x along a and y in the plane of a and b.", "The first three moduli are a polycrystal's, as Hill's means of Reuss's and Voigt's bounds, and they give the sound speeds and the Debye temperature. The hydrostatic bulk modulus is a single crystal's, in the limit of zero pressure. The minimum conductivity is Cahill's estimate of what vibrations alone would carry in the same solid fully disordered, at high temperature, and isn't the crystal's.", "An elastically stable crystal can still have unstable vibrations.", "The remaining notes are on the crystal's structure and ground state.", "In our tests on oxides and fluorides of Cu or Ag that is beyond divalent, the gap in r²SCAN was typically 45 to 65% narrower than HSE06's, which may itself be too wide."], "values": {"bulk_modulus_GPa": 123, "shear_modulus_GPa": 47.5, "young_modulus_GPa": 126, "poisson_ratio": 0.33, "elastically_stable": true, "elastic_constants_GPa": {"C11": 166, "C12": 71.6, "C13": 92.0, "C33": 331, "C44": 49.1, "C66": 34.6, "C16": 20.5}, "density_g_per_cm3": 5.52, "hydrostatic_bulk_modulus_GPa": 116, "bulk_modulus_bounds_GPa": [116, 130], "shear_modulus_bounds_GPa": [41.3, 53.7], "universal_anisotropy_index": 1.6, "bulk_over_shear_modulus": 2.59, "young_moduli_along_x_y_z_GPa": [102, 102, 260], "linear_compressibilities_along_x_y_z_per_TPa": [3.88, 3.88, 0.86], "longitudinal_sound_speed_km_per_s": 5.81, "transverse_sound_speed_km_per_s": 2.93, "mean_sound_speed_km_per_s": 3.29, "debye_temperature_K": 428, "minimum_lattice_thermal_conductivity_W_per_m_K": 1.2}, "structure": {"origin_choice": 2, "cell": {"a": 5.954, "c": 9.463}, "sites": [["Sr", "4a", 0, 0.25, 0.125], ["Cu", "8d", 0, 0, 0.5], ["O", "16f", 0.1425, 0.0103, 0.3282]], "relaxed_in": "r²SCAN", "starting_structure": "a calculated one, made by putting other elements into a structure from the Materials Project or the Crystallography Open Database and relaxing it with the learned potential PET-OMat"}, "ground_state": {"method": "r²SCAN", "program": "dft", "energy_above_hull_meV_per_atom": 0, "magnetic_order": "none"}, "run_times": {"this_property": ["r²SCAN relaxation in a fixed cell for the elastic constants, 5 runs (14 atoms, 5×5×5 k-mesh): from 5 s (1 step) to 84 s (4 steps) on 16 vCPUs, summing to 2.6 min."]}}